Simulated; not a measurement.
{"formula": "Bi2FeF11", "space_group": "Ibam", "property": "magnetic ground state among collinear orders", "method": {"name": "r²SCAN+U (U = 2.5 eV on Fe)", "program": "dft", "known_error": "On oxides and halides with a U in our tests, it told rightly whether a magnet has a net moment or is an antiferromagnet in 158 of 184, missed measured ordered moments by 0.3 μB on average, and gave an order to 10 of 11 that really have none. Its competing phases and elements may have used any of our builds. Put on one zero, their energies agreed within 0.13 meV per atom in nine of ten, but about one magnetic run in fifty ended in another state."}, "notes": ["The moments are spins alone, and a site's is that within a sphere whose radius is about 0.4 of its atom's shortest bond.", "A label such as F3 counts that element's sites, in the structure's order.", "The values with spin–orbit coupling rest on a further run, with no atom moved and the spins started along c. All the others leave it out."], "caution": "Some of these results are doubtful; see the notes after them.", "values": {"magnetic_order": "antiferromagnetic", "kind_of_order_is_decided_in_this_method": false, "net_moment_μB_per_formula_unit": 0.0, "site_moments_μB": {"Bi": [0.03, -0.03], "Fe": [3.99, -3.99], "F3": [0.08, -0.08], "F4": [0.03, -0.03]}, "with_spin_orbit": {"sizes_of_spin_moments_μB": {"Fe": 3.99}}, "without_it_on_the_same_k_points": {"sizes_of_spin_moments_μB": {"Fe": 3.99}}, "list_of_orders": [{"order": "the ground state's order (spins opposed in none of the Fe–Fe pairs at 5.16 Å and half at 6.44 Å)", "energy_meV_per_magnetic_atom": -3.6}, {"order": "spins opposed in none of the Fe–Fe pairs at 5.16 Å and all at 6.44 Å", "energy_meV_per_magnetic_atom": -2.7}, {"order": "parallel spins", "energy_meV_per_magnetic_atom": 0}, {"order": "spins opposed in half of the Fe–Fe pairs at 5.16 Å and half at 6.44 Å", "energy_meV_per_magnetic_atom": 8.5}, {"order": "spins opposed in all of the Fe–Fe pairs at 5.16 Å and half at 6.44 Å", "energy_meV_per_magnetic_atom": 21}]}, "structure": {"cell": {"a": 8.187, "b": 9.949, "c": 10.316}, "sites": [["Bi", "8j", 0.1321, 0.3108, 0], ["Fe", "4a", 0, 0, 0.25], ["F", "4d", 0.5, 0, 0], ["F", "8j", 0.1376, 0.7135, 0], ["F", "16k", 0.0763, 0.1315, 0.1334], ["F", "16k", 0.2426, 0.4044, 0.1563]], "relaxed_in": "r²SCAN+U (U = 2.5 eV on Fe)", "starting_structure": "a calculated one from the Alexandria database"}, "ground_state": {"method": "r²SCAN+U", "program": "dft", "energy_above_hull_meV_per_atom": 138}, "notes_on_the_results": {"notes": ["By their coarse meshes of k-points, the list's energies can be several meV off.", "The magnetic order is undecided, since the lowest states are too close to rank with confidence. One of them has a net moment of 4.6 μB per formula unit, and the values are for another. Spins are parallel out to 5.16 Å, and opposed in half of the Fe–Fe pairs at 6.44 Å and in all at 8.19 Å. The spins form alternating (110) layers, 6.3 Å apart.", "This is the lowest state found from nine collinear starts. The list's distances and energies, per Fe, are from rougher runs with fewer k-points, on the structure relaxed from parallel spins. With the full k-points, and relaxed only where that promised a gain, this state lies 2.9 meV per Fe below parallel spins. Relaxing this order promised next to no gain, so its structure is the one to which the parallel start relaxed. The list leaves out further states, from +10.1 up.", "The electrons with a U may settle in several states, and this is the lowest that a search found in this cell.", "The ground state's Fermi level lies about 1.0 eV below a gap of about 1.1 eV, with 8 holes between them for every 56 atoms.", "The crystal comes out as a metal with its U, which suits insulators: a U favours moments, and an order of charges or orbitals that would open a gap can be missed."]}}